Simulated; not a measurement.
{"formula": "NaF", "space_group": "Fm-3m", "property": "sound speeds, the Debye temperature, and rough estimates of the thermal conductivity", "method": {"name": "Christoffel's equation for sound, starting from the crystal as relaxed in r²SCAN+D3", "program": "dft", "run_in": "r²SCAN+D3", "by_quantity": ["Debye temperature, longitudinal speed of sound, transverse speed of sound: r²SCAN+D3, from the elastic constants"], "in_general": "The elastic constants, from strained cells in the ground state's own method, give the speeds and the Debye temperature. Cahill's model gives the conductivity of a glass, and Slack's formula a rough one for the crystal, with no scattering calculated and the anharmonicity guessed from Poisson's ratio. In our test on 51 measured crystals, with r²SCAN's elastic constants, Slack's was typically off by a factor of 2.6, either way. The ground state's own program gives the stresses. Our own scripts fit the elastic constants to them, and apply the published formulas."}, "values": {"longitudinal_sound_speed_of_a_polycrystal_in_km/s": 6.05, "shear_sound_speed_of_a_polycrystal_in_km/s": 3.56, "Debye_mean_of_the_sound_speeds_in_km/s": 3.91, "highest_sound_speed_in_any_direction_in_km/s": 6.65, "lowest_sound_speed_in_any_direction_in_km/s": 3.14, "acoustic_impedance_of_a_polycrystal_in_MRayl": 17.8, "Debye_temperature_from_the_elastic_constants_in_K": 511, "least_lattice_thermal_conductivity_at_300_K_by_Cahill's_model_in_W/(m_K)": 1.19, "lattice_thermal_conductivity_at_300_K_by_Slack's_formula_in_W/(m_K)": 21.2}, "structure": {"cell": {"a": 4.562}, "sites": [["Na", "4a", 0, 0, 0], ["F", "4b", 0.5, 0.5, 0.5]], "relaxed_in": "r²SCAN+D3", "starting_structure": "a measured one from the Crystallography Open Database"}, "notes_on_the_results": {"notes": ["Sound, from the elastic constants by the DFT code's r²SCAN+D3: in a polycrystal 6.05 km/s lengthwise and 3.56 in shear, from a bulk modulus of 57.7 GPa, a shear modulus of 37.3 GPa and a density of 2.94 g/cm³. Its acoustic impedance is 17.8 MRayl.", "The three waves' speeds in km/s are 6.65, 3.14 and 3.14 along a. Over all directions they range from 3.14 to 6.65.", "Debye temperature: 511 K, from a mean speed of 3.91 km/s, which is over the single crystal's directions and weights the slowest waves most.", "Cahill's model gives 1.19 W/(m K) at 300 K for the conductivity that its lattice would have as a glass, which is roughly the least that it could have.", "Slack's formula gives 21 W/(m K) at 300 K, for 2 atoms in the primitive cell and a Grüneisen parameter of 1.43, which is only guessed from Poisson's ratio, 0.23. No scattering of phonons was calculated."]}, "run_times": {"this_calculation": ["r²SCAN+D3 relaxation in a fixed cell for the elastic constants, 2 runs (2 atoms, 9×9×9 k-mesh, 1 step): 5 s each on 4 vCPUs (Intel Xeon)."]}}